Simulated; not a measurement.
{"material": "amorphous SiO₂/largely crystalline HfO₂ with an oxide layer of 50% Ge and 50% Y", "family": "dipole layers between amorphous silica and largely crystalline hafnia", "design": {"dopant": "Y", "codopant": "Ge", "share": 50}, "added_cations_1e14_per_cm2": {"Ge": 3.63, "Y": 3.63}, "method": "Learned potentials made this structure. NEP89 quenched the two films, and PET-MAD relaxed them, and then, with every mass set to 25 u, melted the middle of the stack at 5000 K, held it at 3200 K for 4.5 ps, cooled it to 1400 K in 9 ps and then to 100 K, and relaxed it. r²SCAN at 500 eV (PAW, Γ point, dipole correction) then relaxed it for up to 12 steps, towards 0.12 eV/Å. Atoms tagged 0 stayed where the potentials put them, and those tagged 2 moved as one body. The undoped stacks' and crystalline oxides' values were calculated beforehand in the DFT code, with the same PAW files. A threshold shift is the vacuum step of a blank, which is the same stack with a layer of HfO₂, less this stack's.", "check_against_measurements": "This method missed its check: for six elements, differences between mean shifts were 0.32 V off, where 0.25 was allowed and predicting no change gives 0.44. That supports a large change's direction, and not its size. The other quantities are unchecked. No measured shift was compared for Ge. Measured with Y alone, in other stacks: −0.14 V for 0.1 nm of its oxide, and −0.22 V for 0.7 nm (Zheng et al., IEEE Transactions on Electron Devices, 2022).", "limits": "There is no silicon channel, gate metal or fixed charge, and the layer was put at the interface by hand. The potentials have no explicit long-range electrostatics. PET-MAD's energies favour large dipoles more than r²SCAN's do, so it probably exaggerates differences between layers. The slab's free faces can set its gap. The melt's height is fixed by an assumed volume for each oxide, which the added thickness mostly repeats.", "note": "This is one small glass. Its step scatters from glass to glass by 0.6 to 1.2 V, depending on the layer, so only the mean of many is a prediction. A state's shares are as the DFT code divides it among the atoms, and another division would give other shares.", "zero_of_the_shifts": "The blank only adds HfO₂ to HfO₂, which should shift nothing, yet its vacuum step lies 0.26 ± 0.05 V from that of the stack with no layer, for an unknown cause. So the zero of these shifts is unsure by about that much, and those from the blank were mostly more negative than the measured ones. This layer's mean shift is negative from the blank and positive from the stack with no layer, so the calculation doesn't show which way it moves a threshold.", "threshold_shift_of_all_cells_V": {"mean": -0.162, "standard_error": 0.073, "cells": 127, "mean_from_the_stack_with_no_layer": 0.098}, "r2SCAN": {"vacuum_step_hafnia_less_silica_eV": -0.458, "slab_gap_eV": 2.002, "highest_filled_state_shares": {"O": 0.94, "Si": 0.0, "Hf": 0.02, "Y": 0.02, "Ge": 0.01}, "lowest_empty_state_shares": {"O": 0.55, "Si": 0.05, "Hf": 0.0, "Y": 0.0, "Ge": 0.4}, "threshold_shift_V": -1.928, "largest_force_left_eV_per_angstrom": 0.08, "dopants": {"Ge": {"effective_coordination_number": 3.85, "oxygen_bond_angstrom": 1.759, "share_of_its_oxygens_on_Si": 0.6, "share_of_its_oxygens_on_Hf": 0.07}, "Y": {"effective_coordination_number": 5.26, "oxygen_bond_angstrom": 2.267, "share_of_its_oxygens_on_Si": 0.5, "share_of_its_oxygens_on_Hf": 0.55}}, "Si_O_Si_bridges": 39, "oxygens_on_one_Si": 18, "O_O_bonds": 0}, "structure_from_the_learned_potentials": {"cell_angstrom": [10.5, 10.5, 29.0], "elements": "O Si Si Si O O O Si O O O Si Si O Si O Si Si Si O Si O O Si O O O Si Si O O O O O Si O O Si O O Si O O O O Si O O Si O O O O Si O Si O O O Si Si O O Si O O O O O O O O Hf O O Hf O O O O Hf O O Hf Hf O Hf O O O Hf O Hf O O O O O Hf O Hf O O O Hf O O Hf O O Hf Hf O O Hf O O O O Hf Hf O O O O Hf O Hf O O Hf O O O Hf O O O Hf O Hf O O Hf Y O O Ge O O Y O O O O O O Ge O O O Y Ge Ge Y O", "tags": "1110001111100100011011100101100111000101100000110010101100000111001000012121221112122112221111122121211122121111212222112211112222121122222211211111111111111111111111", "positions_angstrom": [[1.51, 2.08, 13.547], [4.439, 4.407, 11.449], [6.352, 7.449, 9.151], [1.159, 3.825, 5.948], [6.919, 7.622, 5.963], [6.469, 1.469, 6.185], [10.204, 4.087, 9.998], [9.493, 2.505, 10.619], [9.952, 2.844, 14.856], [9.711, 0.27, 18.281], [4.258, 8.477, 12.763], [8.874, 3.632, 6.273], [10.361, 4.846, 8.448], [3.629, 2.301, 15.399], [3.841, 4.795, 5.752], [1.033, 4.197, 7.534], [7.846, 0.888, 6.862], [7.312, 0.822, 10.014], [4.698, 10.012, 9.833], [4.77, 3.497, 5.352], [7.085, 5.715, 11.714], [1.23, 9.671, 10.666], [8.738, 0.012, 14.666], [8.081, 8.376, 6.847], [1.217, 0.791, 8.184], [7.917, 2.348, 10.353], [1.856, 8.238, 7.365], [7.488, 0.076, 15.716], [0.538, 10.439, 9.409], [8.982, 2.022, 6.567], [10.392, 9.069, 8.817], [6.039, 4.48, 11.68], [5.436, 8.562, 9.895], [8.536, 4.975, 11.827], [2.26, 1.358, 7.082], [3.602, 4.779, 7.351], [3.718, 9.927, 8.575], [8.92, 8.364, 16.5], [2.317, 4.683, 5.159], [10.18, 1.198, 9.996], [3.484, 9.892, 12.576], [7.567, 8.204, 8.407], [1.594, 2.268, 5.933], [10.159, 4.002, 5.322], [4.715, 6.122, 5.43], [6.066, 3.047, 6.236], [6.228, 10.007, 14.856], [7.701, 10.28, 11.188], [0.318, 7.854, 7.841], [0.245, 6.421, 8.614], [3.731, 10.319, 11.068], [8.157, 9.908, 6.306], [0.582, 4.59, 12.92], [4.162, 3.597, 8.293], [9.825, 2.51, 12.182], [3.482, 7.033, 13.013], [7.372, 3.883, 5.711], [3.384, 2.216, 7.894], [7.768, 0.681, 8.448], [3.17, 9.232, 7.199], [5.41, 7.195, 6.44], [4.083, 4.035, 9.881], [6.951, 6.497, 10.3], [0.177, 3.056, 13.453], [5.585, 6.609, 7.955], [2.811, 0.039, 6.305], [5.69, 0.784, 9.822], [9.612, 7.793, 6.72], [8.996, 4.578, 7.596], [4.389, 8.449, 6.508], [5.712, 3.369, 7.808], [1.92, 7.229, 12.594], [4.184, 0.139, 23.412], [8.865, 5.261, 16.182], [5.657, 0.14, 22.027], [3.257, 0.265, 19.644], [2.892, 8.896, 23.784], [8.177, 7.138, 21.833], [6.992, 5.294, 20.159], [1.933, 9.742, 13.003], [0.47, 1.888, 18.638], [8.18, 3.639, 21.834], [6.94, 9.213, 20.012], [4.184, 3.64, 23.415], [6.768, 5.392, 22.319], [2.749, 9.143, 15.639], [8.317, 3.248, 16.111], [5.652, 7.14, 22.025], [0.085, 1.889, 23.835], [0.085, 8.891, 23.838], [5.575, 8.778, 18.553], [9.468, 5.365, 19.469], [8.299, 3.583, 19.629], [1.327, 7.225, 18.431], [1.873, 5.403, 20.271], [2.931, 0.14, 21.826], [5.332, 8.888, 23.84], [1.766, 8.969, 20.172], [9.436, 3.639, 23.415], [1.643, 6.3, 16.094], [1.518, 5.394, 22.313], [1.752, 1.841, 20.236], [9.621, 2.015, 20.122], [7.098, 3.798, 17.939], [1.522, 1.891, 22.312], [0.4, 7.143, 22.022], [3.991, 7.497, 17.587], [6.772, 1.89, 22.32], [7.122, 1.836, 20.127], [4.155, 5.253, 19.147], [7.332, 5.876, 15.005], [8.418, 7.028, 19.705], [5.656, 3.64, 22.028], [4.144, 2.033, 19.55], [1.521, 8.892, 22.311], [0.405, 0.141, 22.021], [0.083, 5.391, 23.838], [5.33, 5.391, 23.841], [7.036, 6.748, 12.98], [2.982, 3.637, 19.703], [9.434, 7.14, 23.415], [8.182, 0.134, 21.834], [6.793, 7.13, 18.442], [9.505, 8.82, 19.984], [7.72, 9.455, 16.958], [8.384, 0.265, 19.822], [2.929, 3.642, 21.831], [9.439, 0.137, 23.414], [8.143, 5.392, 23.788], [8.145, 1.892, 23.79], [0.437, 9.042, 18.57], [2.889, 5.396, 23.784], [3.791, 6.704, 14.558], [5.893, 5.822, 16.275], [6.77, 8.89, 22.318], [2.925, 7.149, 21.829], [0.404, 3.642, 22.022], [2.893, 1.893, 23.783], [4.181, 7.142, 23.413], [5.333, 1.89, 23.841], [2.869, 7.081, 19.634], [4.232, 8.755, 19.934], [8.143, 8.889, 23.791], [5.908, 5.358, 18.19], [0.495, 10.2, 14.639], [3.949, 5.882, 11.946], [3.772, 3.277, 12.408], [10.188, 5.444, 11.69], [8.344, 7.746, 15.124], [10.399, 9.06, 16.349], [4.308, 0.246, 15.832], [10.034, 8.995, 13.02], [4.005, 0.633, 13.492], [1.789, 0.223, 18.203], [10.323, 7.067, 11.195], [9.586, 3.178, 17.812], [7.256, 1.507, 16.356], [0.847, 8.494, 11.96], [1.666, 3.541, 18.197], [9.302, 7.472, 17.802], [7.27, 3.978, 14.592], [7.81, 9.115, 13.101], [2.969, 7.391, 16.036], [3.28, 2.283, 13.733], [0.264, 5.388, 17.531], [4.712, 10.432, 17.93]]}, "structure_after_r2SCAN": {"cell_angstrom": [10.5, 10.5, 29.0], "elements": "O Si Si Si O O O Si O O O Si Si O Si O Si Si Si O Si O O Si O O O Si Si O O O O O Si O O Si O O Si O O O O Si O O Si O O O O Si O Si O O O Si Si O O Si O O O O O O O O Hf O O Hf O O O O Hf O O Hf Hf O Hf O O O Hf O Hf O O O O O Hf O Hf O O O Hf O O Hf O O Hf Hf O O Hf O O O O Hf Hf O O O O Hf O Hf O O Hf O O O Hf O O O Hf O Hf O O Hf Y O O Ge O O Y O O O O O O Ge O O O Y Ge Ge Y O", "tags": "1110001111100100011011100101100111000101100000110010101100000111001000012121221112122112221111122121211122121111212222112211112222121122222211211111111111111111111111", "positions_angstrom": [[1.594, 2.264, 13.237], [4.487, 4.6, 11.376], [6.316, 7.509, 9.132], [1.159, 3.825, 5.948], [6.919, 7.622, 5.963], [6.469, 1.469, 6.185], [10.248, 4.011, 9.9], [9.535, 2.555, 10.538], [10.155, 2.745, 14.735], [10.154, 0.649, 17.962], [4.322, 8.723, 12.649], [8.874, 3.632, 6.273], [10.361, 4.846, 8.448], [3.485, 2.574, 15.337], [3.841, 4.795, 5.752], [1.033, 4.197, 7.534], [7.846, 0.888, 6.862], [7.276, 0.942, 9.967], [4.701, 10.123, 9.813], [4.77, 3.497, 5.352], [7.129, 5.8, 11.65], [1.382, 9.677, 10.574], [8.533, 0.291, 14.35], [8.081, 8.376, 6.847], [1.217, 0.791, 8.184], [7.951, 2.433, 10.272], [1.856, 8.238, 7.365], [7.461, 0.391, 15.59], [0.557, 10.437, 9.405], [8.982, 2.022, 6.567], [10.392, 9.069, 8.817], [6.077, 4.58, 11.687], [5.455, 8.667, 9.88], [8.6, 5.08, 11.649], [2.26, 1.358, 7.082], [3.602, 4.779, 7.351], [3.718, 9.927, 8.575], [9.194, 8.766, 16.231], [2.317, 4.683, 5.159], [10.183, 1.158, 10.047], [3.517, 10.132, 12.554], [7.567, 8.204, 8.407], [1.594, 2.268, 5.933], [10.159, 4.002, 5.322], [4.715, 6.122, 5.43], [6.066, 3.047, 6.236], [6.096, 10.29, 15.002], [7.605, 10.402, 11.139], [0.318, 7.854, 7.841], [0.245, 6.421, 8.614], [3.763, 10.55, 11.035], [8.157, 9.908, 6.306], [0.568, 4.776, 12.948], [4.162, 3.597, 8.293], [9.834, 2.626, 12.119], [3.638, 7.232, 12.857], [7.372, 3.883, 5.711], [3.384, 2.216, 7.894], [7.768, 0.681, 8.448], [3.17, 9.232, 7.199], [5.41, 7.195, 6.44], [4.12, 4.09, 9.854], [6.915, 6.543, 10.246], [0.253, 3.198, 13.316], [5.585, 6.609, 7.955], [2.811, 0.039, 6.305], [5.665, 0.917, 9.715], [9.612, 7.793, 6.72], [8.996, 4.578, 7.596], [4.389, 8.449, 6.508], [5.712, 3.369, 7.808], [2.03, 7.404, 12.593], [4.596, 0.525, 23.104], [9.254, 5.542, 15.926], [6.068, 0.526, 21.719], [3.696, 0.626, 19.379], [3.303, 9.283, 23.476], [8.588, 7.524, 21.525], [7.398, 5.685, 19.876], [1.962, 9.968, 12.993], [0.905, 2.254, 18.327], [8.592, 4.025, 21.526], [7.386, 9.521, 19.731], [4.596, 4.026, 23.107], [7.18, 5.778, 22.011], [3.128, 9.132, 15.55], [8.579, 3.526, 15.996], [6.063, 7.527, 21.717], [0.497, 2.275, 23.527], [0.496, 9.277, 23.53], [6.0, 9.103, 18.278], [9.863, 5.77, 19.208], [8.729, 3.958, 19.377], [1.79, 7.637, 18.047], [2.229, 5.794, 19.944], [3.343, 0.527, 21.518], [5.744, 9.274, 23.532], [2.176, 9.395, 19.82], [9.848, 4.025, 23.107], [2.229, 6.241, 15.95], [1.93, 5.78, 22.005], [2.156, 2.174, 19.921], [10.048, 2.367, 19.824], [7.474, 4.147, 17.724], [1.933, 2.278, 22.004], [0.812, 7.529, 21.714], [4.508, 7.679, 17.408], [7.183, 2.276, 22.012], [7.548, 2.204, 19.824], [4.567, 5.604, 19.009], [7.651, 6.124, 14.846], [8.833, 7.449, 19.407], [6.068, 4.027, 21.72], [4.556, 2.417, 19.284], [1.932, 9.278, 22.003], [0.817, 0.528, 21.714], [0.495, 5.777, 23.53], [5.741, 5.777, 23.533], [7.188, 6.892, 12.857], [3.375, 3.998, 19.426], [9.846, 7.526, 23.107], [8.594, 0.52, 21.526], [7.242, 7.467, 18.104], [9.961, 9.21, 19.645], [7.978, 9.801, 16.785], [8.812, 0.643, 19.514], [3.341, 4.028, 21.523], [9.851, 0.524, 23.106], [8.554, 5.778, 23.48], [8.557, 2.278, 23.482], [0.879, 9.42, 18.206], [3.301, 5.782, 23.476], [4.167, 6.802, 14.306], [6.193, 6.005, 16.06], [7.182, 9.276, 22.01], [3.336, 7.536, 21.521], [0.816, 4.028, 21.714], [3.304, 2.279, 23.476], [4.593, 7.528, 23.105], [5.745, 2.276, 23.533], [3.283, 7.441, 19.336], [4.666, 9.08, 19.678], [8.554, 9.276, 23.483], [6.278, 5.718, 18.011], [0.227, 10.848, 14.217], [4.055, 6.148, 11.683], [3.761, 3.602, 12.408], [10.194, 5.679, 11.765], [8.508, 8.061, 14.944], [10.585, 9.564, 15.907], [4.127, 0.487, 15.883], [10.01, 9.315, 12.771], [4.055, 0.882, 13.446], [2.304, 0.613, 17.783], [10.383, 7.254, 11.228], [9.974, 3.55, 17.569], [7.515, 1.83, 16.248], [0.951, 8.685, 11.987], [2.058, 3.899, 17.92], [9.74, 7.888, 17.48], [7.667, 4.229, 14.378], [7.78, 9.254, 12.955], [3.447, 7.445, 15.864], [3.317, 2.516, 13.661], [0.662, 5.697, 17.302], [5.111, 10.783, 17.774]]}, "run_times": ["melt and quench of 2 cells with the learned potential PET-MAD, 64 runs (166 atoms): 2,985 to 5,822 s each on 4 vCPUs (AMD EPYC, Intel Xeon).", "r²SCAN relaxation, 128 runs (166 atoms): 103 to 894 s each on 16 vCPUs (AMD EPYC, Intel Xeon).", "HSE06 single point, 4 runs (166 atoms): 470 to 863 s each on 16 vCPUs (AMD EPYC, Intel Xeon)."]}